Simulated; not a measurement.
{"formula": "Sr4NpN4", "space_group": "C2/m", "property": "relaxed structure and formation energy", "method": {"name": "r²SCAN+rVV10", "program": "dft", "known_error": "On compounds of Pa to Cm in our tests, with or without rVV10, it missed over 50 measured formation enthalpies by 0.07 to 0.08 eV per atom and 147 volumes by 2.2% on average."}, "notes": ["A learned potential took the relaxation's first steps, and DFT finished it. No distortion of lower symmetry was looked for, except any that an order of spins or orbitals brings, so the crystal may be unstable against one.", "The values with spin–orbit coupling rest on a further run, with no atom moved and the spins started along c. All the others leave it out. With Pa to Cm we haven't tested the coupling's effect on the formation energy against measurement, and it can differ much between functionals and between programs.", "The hull is built from a list of measured and predicted phases of these elements, in the same method. Most of those were relaxed by a learned potential and then loosely by DFT, which in a few left the potential's cell as it was.", "In our tests the cohesive energies of Th to Cm missed by up to 1 eV per atom.", "A label such as Sr1 counts that element's sites, in the structure's order.", "Our list of phases has no other structure of this formula, so none was compared.", "A partly filled 5f shell has several states in r²SCAN, and a calculation can end in one that is up to 0.1 eV per atom above the lowest, with another gap and another ranking of the magnetic orders.", "The moments on neptunium are the spins alone, without the orbital moment, which opposes the spin and is usually as large or larger. The real moments on neptunium, and their order, may be quite different, or they may vanish.", "Neptunium has no stable isotope, so this crystal is radioactive.", "Its two gaps alone don't show whether spin–orbit coupling has inverted the bands.", "r²SCAN+rVV10 can choose the wrong magnetic order, or give one to a crystal that really has none."], "caution": "Some of these results are doubtful; see the notes after them.", "values": {"formation_energy_eV_per_atom": -1.103, "energy_above_hull_meV_per_atom": 13, "cohesive_energy_eV_per_atom": 4.64, "band_gap_eV": 0.24, "gap_is_direct": false, "least_direct_gap_eV": 0.49, "density_g_per_cm3": 5.34, "volume_Å3_per_atom": 22.24, "magnetic_order": "antiferromagnetic", "kind_of_order_is_decided_in_this_method": true, "net_moment_μB_per_formula_unit": 0.0, "formation_energy_with_spin_orbit_eV_per_atom": -1.125, "band_gap_with_spin_orbit_eV": 0.19, "dimensions_of_bonding": 2, "is_polar": false, "nearest_neighbours_Å": {"Np–N": 2.0, "Sr–N": 2.52}, "neighbours": {"Sr1": "5 N (2 at 2.61, 1 at 2.64 and 2 at 2.77 Å)", "Sr2": "3 N (2 at 2.52 and 1 at 2.60 Å) [SrN₃, with angles of 74 and 92°]", "Np": "6 N (2 at 2.00 and 4 at 2.36 Å, the nearest two 180° apart) [NpN₆ octahedron, uneven bonds, angles 80 to 100°]", "N1": "1 Np at 2.00 Å and 4 Sr (2 at 2.52 and 2 at 2.61 Å)", "N2": "2 Np at 2.36 Å (100° apart) and 4 Sr (1 at 2.60, 1 at 2.64 and 2 at 2.77 Å)"}, "shortest_distances_of_other_pairs_Å": {"Sr–Sr": 3.4, "Sr–Np": 3.58, "Np–Np": 3.62}, "lowest_mixture_of_other_formulas": [{"formula": "Sr2NpN3", "space_group": "Fddd", "share_of_atoms": 0.667, "formation_energy_eV_per_atom": -1.313, "structure_is_by_analogy": true}, {"formula": "Sr2N", "space_group": "R-3m", "share_of_atoms": 0.333, "formation_energy_eV_per_atom": -0.724, "structure_is_from": "the Materials Project"}], "energy_above_that_mixture_meV_per_atom": 13}, "structure": {"cell": {"a": 12.091, "b": 3.624, "c": 9.76, "beta": 110.56}, "sites": [["Sr", "4i", 0.2239, 0, 0.8343], ["Sr", "4i", 0.4256, 0, 0.6633], ["Np", "2a", 0, 0, 0], ["N", "4i", 0.1303, 0, 0.1943], ["N", "4i", 0.4112, 0, 0.0778]], "relaxed_in": "r²SCAN+rVV10", "before_relaxation": {"source": "a calculated one from the Alexandria database", "space_group": "C2/m", "cell": {"a": 12.211, "b": 3.649, "c": 9.889, "beta": 111.45}, "sites": [["Sr", "4i", 0.2229, 0, 0.8339], ["Sr", "4i", 0.4226, 0, 0.6645], ["Np", "2a", 0, 0, 0], ["N", "4i", 0.1333, 0, 0.1958], ["N", "4i", 0.4129, 0, 0.0767]]}}, "notes_on_the_results": {"notes": ["Through its 5 N, Sr1 shares edges with 5 Sr and 3 Np, and corners with 5 Sr (Sr–N–Sr 92 to 172°) and 2 Np. Through its 3 N, Sr2 shares edges with 1 Sr and 2 Np, and corners with 7 Sr (Sr–N–Sr 92 to 172°). Through its 6 N, Np shares edges with 10 Sr and 2 Np, and corners with 4 Sr.", "The strongest bonds, judged by their lengths, form layers, and the shortest contact between those is Sr–Sr at 4.18 Å.", "The formation energy is relative to fcc Sr (ferromagnetic in r²SCAN+rVV10, unlike the real metal; the moments lower that metal by about 8 meV per Sr atom), α-Np and N₂ molecules.", "The relaxed crystal is itself among the listed phases, one from Alexandria.", "In its magnetic order, a distortion strains the crystal by up to 0.3% and shifts atoms by up to 0.02 Å, which is averaged out in the structure that is given.", "Its gap is called direct or indirect in the zone of the magnetic cell, which is twice as large as the crystal's primitive cell and folds its bands. r²SCAN puts the filled 5f levels of neptunium too high and the empty ones too low, so the real gap may be much wider than r²SCAN's."]}, "run_times": {"relaxation_and_ground_state": ["The learned potential PET-OMat, first guess at the structure, which DFT may not use (9 atoms): 9 s on 4 vCPUs (AMD EPYC).", "r²SCAN+rVV10 single point, 2 runs (9 atoms): 36 s (180 k-points, light settings) and 51 s (54 k-points, spin-polarised) on 4 vCPUs (Intel Xeon).", "r²SCAN+rVV10 single point, 19 runs (spin-polarised): from 18 s (9 atoms, 180 k-points, light settings) to 3.0 min (36 atoms, 60 k-points, light settings) on 16 vCPUs (Intel Xeon), summing to 21 min.", "r²SCAN+rVV10 single point, 2 runs (36 atoms, spin-polarised, light settings): 11 min (60 k-points) and 12 min (72 k-points) on 32 vCPUs (Intel Xeon).", "r²SCAN+rVV10 relaxation, 2 runs (spin-polarised): 2.8 min (9 atoms, 200 k-points, 9 steps) and 3.8 min (18 atoms, 60 k-points, 8 steps) on 16 vCPUs (Intel Xeon).", "r²SCAN+rVV10 single point with band energies, 4 runs (18 atoms, spin-polarised): from 52 s (36 k-points, bands at 14 k-points) to 2.3 min (120 k-points, bands at 215 k-points) on 16 vCPUs (Intel Xeon), summing to 5.7 min.", "r²SCAN+rVV10+SOC single point with band energies, 2 runs (18 atoms, 36 k-points): 5.3 min (bands at 14 k-points) and 27 min (with a search for the band edges over many further k-points) on 16 vCPUs (Intel Xeon).", "Together these used 29 vCPU-hours."]}}